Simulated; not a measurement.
{"molecule": "AgCp", "what": "How (cyclopentadienyl)silver ionises, takes up an electron and breaks into ions, in the gas", "formula": "C5H5Ag", "ligands": {"Cp": "cyclopentadienyl"}, "about": "Each species is calculated as one molecule in vacuum, in its lowest form found. Molecules are chosen to fill series, and some have never been made.", "series": ["The ions of MCp, in the gas", "The ions of AgX, in the gas", "Ions by the loss of Cp from MCp, in the gas", "Ions by the loss of X from AgX, in the gas"], "method": {"program": "PySCF 2.15.1, with density fitting. Our own code converges most of its orbitals, by direct minimisation, moves the atoms, and does some of its sums in a faster order.", "structures": "Relaxed in ωB97X-D3(BJ) and def2-TZVP (def2-SVP on C and H past 12 atoms), with core potentials beyond Kr, and with diffuse s and p functions for an anion. Differences of its forces gave the harmonic vibrations. Hirshfeld's charges and spins rest on spherical, spin-restricted Hartree–Fock atoms in their ground configurations, with fractional fillings.", "search": "A neutral's shapes, conformers and spins were searched with the learned potential OrbMol-v2, and then with DFT. Each ion was relaxed in its likely spins, first in def2-SVP, from the neutral's structure, from forms that the potential proposed and, with up to 8 atoms, from stretched and bent ones. It's the lowest form that any start reached, even if its bonds changed. Other isomers weren't searched for, and may lie lower.", "energies": "Differences of single points on those structures, with all electrons and scalar relativity (X2C), in x2c-TZVPPall with diffuse s, p and d functions (on H, x2c-TZVPall with a diffuse s). Each electronic state is the lowest found in ωB97X-D3(BJ), and the other methods start from it. Open shells are unrestricted, and so is a singlet where that was found to lower it. The main method is ωB97M-V, whose VV10 term is added after convergence, and B2GP-PLYP is a double hybrid. Each species has the spin that is lowest in ωB97M-V, unless all three other functionals put another lower. PBE0, and r²SCAN more so, tend to spread a hole or an extra electron too widely, which makes such ions too stable. An anion counts only if it holds its electron, in ωB97M-V and at its own structure, since the energy of one that doesn't depends on the basis.", "CCSD(T)": "On BHandHLYP's determinant of the same state, in x2c-QZVPPall with diffuse s to f functions (on H, x2c-TZVPPall with diffuse s and p). The empty orbitals are cut to the natural ones with fillings over about 10⁻⁴, and MP2 adds the rest. The valence is correlated, with the outer core of groups 1 to 12 and the filled d shell of groups 13 and 14. It isn't extrapolated to a complete basis.", "shared_terms": "Every method's value includes the same spin–orbit shift, from two-component X2C with Boettger's screening, in a split-valence basis, with 30% exact and 70% non-collinear Slater exchange, whose spin part is scaled where a transition metal's spin would otherwise change. In tests that scaling itself lowered a state by up to 0.14 eV (2% of an ionisation energy), and which states had it isn't recorded. The shift can also miss much of a degenerate level's lowering, which matters most in small radicals of heavy metals. Adiabatic values and thresholds are for 0 K, with the same unscaled zero-point energies. Vertical ones have none. An affinity is positive where the anion lies below the neutral.", "neutrals_whose_search_was_refined_in_PBE0-D3(BJ)_in_dft": ["AgCp", "Cp"]}, "checks_against_measurements": ["On 24 measured vertical ionisation energies of transition metals' compounds (d⁰ and d¹⁰ halides and oxides, metallocenes and two carbonyls), ωB97M-V is off by a mean of 0.22 eV (2.3%), which passes the limit of 5% that was set beforehand, as do its trends. It had no case like this one, so this counts as unchecked.", "On 23 measured adiabatic ionisation energies of transition metals' compounds (small oxides, carbonyls, Cp compounds and three monofluorides), ωB97M-V is off by a mean of 0.22 eV (2.9%), which passes the limit of 5% that was set beforehand, as do its trends. It had no case like this one, so this counts as unchecked.", "On 36 measured adiabatic electron affinities of transition metals' compounds (mostly oxides and carbonyls, with only two halides), ωB97M-V is off by a mean of 0.20 eV (9.8%), which passes the limit of 12% that was set beforehand, as do its trends. It had no case like this one, so this counts as unchecked.", "On 14 measured vertical detachment energies (two thirds of them of metal halides' closed-shell anions), ωB97M-V is off by a mean of 0.13 eV (2.7%), but that is too few to judge. It gave no value for 1 more. Its mean signed error is -2.0%, and its largest is 0.22 eV. Its differences between related molecules are 17% off, and 5 of the 5 that are clearly not zero have the right sign. The other methods' mean errors are PBE0-D3(BJ) 11.1% on 14, r²SCAN-D4 15.0% on 14, B2GP-PLYP-D3(BJ) 5.4% on 14, CCSD(T) 1.2% on 14.", "On 16 measured thresholds of dissociative ionisation (of halomethanes, three hydrides and three carbonyls), ωB97M-V is off by a mean of 0.25 eV (2.1%), which passes the limit of 3% that was set beforehand, as do its trends. It had no case like this one, so this counts as unchecked.", "Vertical affinities and the other thresholds have no check of their own."], "check_of_the_search": "120 of these molecules, of up to 25 atoms, were drawn at random and calculated again from other starts, with twice the search. Of 63 main-group ones, 59 kept their ionisation energies and adiabatic affinity within 0.05 eV (about 0.5% of an ionisation energy), and in 1 a value changed by over 0.2 eV or only one search found the ion. Of 57 with a transition metal, 54 kept their ionisation energies and adiabatic affinity within 0.05 eV (about 0.5% of an ionisation energy), and in none a value changed by over 0.2 eV or only one search found the ion.", "check_in_a_second_code": "Psi4 1.11 repeated ωB97M-V's single points for 56 small molecules drawn at random, from its own first guess and with no search for the electronic state. Of 99 adiabatic ionisation energies and affinities, 88 agree within 0.02 eV (about 0.2% of an ionisation energy, or 1% of an affinity), and 9 differ by over 0.1 eV. In 8 of those Psi4's total energies are the higher, as they would be if it stopped in a higher state. The median difference is 0.3 meV. ", "ionisation": {"vertical_ionisation_energy": {"eV": {"ωB97M-V": 7.4, "PBE0-D3(BJ)": 7.41, "r²SCAN-D4": 7.4, "B2GP-PLYP-D3(BJ)": 7.49, "CCSD(T)": 7.55}, "agreement": "They agree on its sign, and span 0.15 eV (2% of ωB97M-V's).", "of_which_eV": {"spin–orbit": 0.0}}, "adiabatic_ionisation_energy": {"eV": {"ωB97M-V": 7.08, "PBE0-D3(BJ)": 7.13, "r²SCAN-D4": 7.14, "B2GP-PLYP-D3(BJ)": 7.23, "CCSD(T)": 7.25}, "agreement": "They agree on its sign, and span 0.17 eV (2% of ωB97M-V's).", "of_which_eV": {"zero-point": -0.01, "spin–orbit": 0.0}}, "the_ion's_relaxation_from_the_neutral's_structure_in_ωB97M-V_eV": -0.32, "the_orbital_that_is_emptied_in_ωB97M-V": {"percent_on": {"C 2p": 97}, "rms_radius_Å": 1.8, "without_that_electron_it_is_a": "doublet"}}, "attachment": {"vertical_electron_affinity": {"eV": {"ωB97M-V": 1.05, "PBE0-D3(BJ)": 1.14, "r²SCAN-D4": 1.26, "B2GP-PLYP-D3(BJ)": 1.13, "CCSD(T)": 1.2}, "agreement": "They agree on its sign, and span 0.21 eV (20% of ωB97M-V's).", "of_which_eV": {"spin–orbit": 0.0}}, "adiabatic_electron_affinity": {"eV": {"ωB97M-V": 1.22, "PBE0-D3(BJ)": 1.27, "r²SCAN-D4": 1.36, "B2GP-PLYP-D3(BJ)": 1.26, "CCSD(T)": 1.31}, "agreement": "They agree on its sign, and span 0.14 eV (11% of ωB97M-V's).", "of_which_eV": {"zero-point": 0.03, "spin–orbit": 0.0}}, "anion's_vertical_detachment_energy": {"eV": {"ωB97M-V": 1.4, "PBE0-D3(BJ)": 1.49, "r²SCAN-D4": 1.61, "B2GP-PLYP-D3(BJ)": 1.49, "CCSD(T)": 1.56}, "agreement": "They agree on its sign, and span 0.21 eV (15% of ωB97M-V's).", "of_which_eV": {"spin–orbit": 0.0}}, "the_ion's_relaxation_from_the_neutral's_structure_in_ωB97M-V_eV": -0.14, "the_extra_electron's_orbital_in_the_relaxed_anion_in_ωB97M-V": {"percent_on": {"Ag 5s": 82, "C 2p": 7, "beyond the free atoms' filled and partly filled shells": 8}, "rms_radius_Å": 2.3, "without_that_electron_it_is_a": "singlet"}}, "breaking": {"a_threshold_is": "The least energy that an electron has to bring, for two parts at rest in their lowest forms. An ion can appear later than that, since no barrier or rate of breaking is calculated, and attachment happens only at the molecule's resonances, which aren't calculated either. A negative threshold means that the step gives out energy. To break a bond into neutrals or an ion pair, an electron usually has to excite the molecule first, which can take several eV more than the energy given. Only the breaks that are listed were calculated, and another, such as one within a ligand or the loss of H2 or HX, may need less.", "breaks": [{"parts": [{"species": "Ag", "name": "silver atom", "spins": {"Ag": "doublet", "Ag⁺": "singlet", "Ag⁻": "singlet"}, "in_ωB97M-V_eV": {"adiabatic ionisation energy": 7.26, "adiabatic electron affinity": 1.09}}, {"species": "Cp", "name": "cyclopentadienyl radical", "spins": {"Cp": "doublet", "Cp⁺": "triplet", "Cp⁻": "singlet"}, "in_ωB97M-V_eV": {"adiabatic ionisation energy": 8.32, "adiabatic electron affinity": 1.78}}], "thresholds": [{"bond dissociation energy at 0 K": "AgCp → Ag + Cp", "eV": {"ωB97M-V": 1.56, "PBE0-D3(BJ)": 1.43, "r²SCAN-D4": 1.46, "B2GP-PLYP-D3(BJ)": 1.62, "CCSD(T)": 1.58}, "agreement": "They agree on its sign, and span 0.19 eV (12% of ωB97M-V's).", "of_which_eV": {"zero-point": -0.1, "spin–orbit": 0.0}}, {"dissociative ionisation": "e⁻ + AgCp → Ag⁺ + Cp + 2 e⁻", "eV": {"ωB97M-V": 8.83, "PBE0-D3(BJ)": 9.06, "r²SCAN-D4": 9.25, "B2GP-PLYP-D3(BJ)": 9.17, "CCSD(T)": 9.13}, "agreement": "They agree on its sign, and span 0.42 eV (5% of ωB97M-V's).", "of_which_eV": {"zero-point": -0.1, "spin–orbit": 0.01}, "dissociation_energy_of_AgCp⁺_into_these_in_ωB97M-V_eV": 1.75}, {"dissociative ionisation": "e⁻ + AgCp → Ag + Cp⁺ + 2 e⁻", "eV": {"ωB97M-V": 9.88, "PBE0-D3(BJ)": 9.67, "r²SCAN-D4": 9.66, "B2GP-PLYP-D3(BJ)": 9.8, "CCSD(T)": 9.97}, "agreement": "They agree on its sign, and span 0.31 eV (3% of ωB97M-V's).", "of_which_eV": {"zero-point": -0.02, "spin–orbit": 0.0}, "dissociation_energy_of_AgCp⁺_into_these_in_ωB97M-V_eV": 2.8}, {"dissociative attachment": "e⁻ + AgCp → Ag⁻ + Cp", "eV": {"ωB97M-V": 0.48, "PBE0-D3(BJ)": 0.31, "r²SCAN-D4": 0.24, "B2GP-PLYP-D3(BJ)": 0.47, "CCSD(T)": 0.3}, "agreement": "They agree on its sign, and span 0.24 eV (50% of ωB97M-V's).", "of_which_eV": {"zero-point": -0.1, "spin–orbit": 0.0}, "dissociation_energy_of_AgCp⁻_into_these_in_ωB97M-V_eV": 1.7}, {"dissociative attachment": "e⁻ + AgCp → Ag + Cp⁻", "eV": {"ωB97M-V": -0.22, "PBE0-D3(BJ)": -0.3, "r²SCAN-D4": -0.23, "B2GP-PLYP-D3(BJ)": -0.22, "CCSD(T)": -0.24}, "agreement": "They agree on its sign, and span 0.08 eV (36% of ωB97M-V's).", "of_which_eV": {"zero-point": -0.09, "spin–orbit": 0.0}, "dissociation_energy_of_AgCp⁻_into_these_in_ωB97M-V_eV": 1.0}, {"ion pair": "e⁻ + AgCp → Ag⁺ + Cp⁻ + e⁻", "eV": {"ωB97M-V": 7.05, "PBE0-D3(BJ)": 7.33, "r²SCAN-D4": 7.56, "B2GP-PLYP-D3(BJ)": 7.33, "CCSD(T)": 7.32}, "agreement": "They agree on its sign, and span 0.51 eV (7% of ωB97M-V's).", "of_which_eV": {"zero-point": -0.09, "spin–orbit": 0.01}}]}], "notes": ["In ωB97M-V the lowest dissociative ionisation here is e⁻ + AgCp → Ag⁺ + Cp + 2 e⁻, at 8.83 eV. It's the lowest in the other methods too.", "In ωB97M-V the lowest dissociative attachment here is e⁻ + AgCp → Ag + Cp⁻, at -0.22 eV. It's the lowest in the other methods too."]}, "structures": [{"species": "AgCp", "spin": "singlet", "in_ωB97X-D3(BJ)": {"parts": [{"part": "Ag", "count": 1, "Hirshfeld_charge_e": 0.44}, {"part": "Cp", "count": 1, "distances_Å": {"Ag–C": [2.182, 2.634, 2.635, 3.182, 3.183]}, "Hirshfeld_charge_e": -0.44}], "zero_point_energy_eV": 2.234, "atoms_Å": "Ag 0.000 0.000 0.000; C -0.425 2.970 1.061; C -1.234 1.882 1.368; C -0.395 0.860 1.966; C 0.947 1.409 2.015; C 0.907 2.681 1.456; H -0.755 3.884 0.583; H -2.308 1.817 1.255; H -0.758 0.063 2.604; H 1.800 0.926 2.473; H 1.757 3.339 1.330"}}, {"species": "AgCp⁺", "spin": "doublet", "⟨S²⟩_in_ωB97M-V": 0.77, "spins_relaxed": ["doublet", "quartet"], "starts_relaxed": {"by the learned potential": 18, "by DFT": 3}, "in_ωB97X-D3(BJ)": {"parts": [{"part": "Ag", "count": 1, "Hirshfeld_charge_e": 0.68, "Hirshfeld_spin": 0.06}, {"part": "Cp", "count": 1, "distances_Å": {"Ag–C": [2.341, 2.348, 3.072, 3.081, 3.443]}, "Hirshfeld_charge_e": 0.32, "Hirshfeld_spin": 0.95}], "zero_point_energy_eV": 2.225, "atoms_Å": "Ag 0.000 0.000 0.000; C -0.954 3.163 0.970; C -1.790 2.111 1.332; C -0.968 1.018 1.873; C 0.358 1.439 1.820; C 0.358 2.794 1.246; H -1.270 4.102 0.540; H -2.869 2.087 1.258; H -1.347 0.167 2.427; H 1.198 0.974 2.322; H 1.246 3.394 1.092"}}, {"species": "AgCp⁻", "spin": "doublet", "⟨S²⟩_in_ωB97M-V": 0.75, "starts_relaxed": {"by the learned potential": 14, "by DFT": 3}, "in_ωB97X-D3(BJ)": {"parts": [{"part": "Ag", "count": 1, "Hirshfeld_charge_e": -0.2, "Hirshfeld_spin": 0.89}, {"part": "Cp", "count": 1, "distances_Å": {"Ag–C": [2.437, 2.744, 2.761, 3.177, 3.186]}, "Hirshfeld_charge_e": -0.8, "Hirshfeld_spin": 0.11}], "zero_point_energy_eV": 2.205, "atoms_Å": "Ag 0.000 0.000 0.000; C -0.519 2.878 1.266; C -1.329 1.787 1.632; C -0.493 0.809 2.245; C 0.836 1.324 2.254; C 0.810 2.593 1.647; H -0.854 3.770 0.748; H -2.400 1.705 1.491; H -0.829 -0.095 2.739; H 1.703 0.828 2.674; H 1.671 3.229 1.473"}}], "run_times": ["ωB97X-D3(BJ) relaxations of a neutral species, with its vibrations, and its single points in four functionals and with spin–orbit coupling, and its ions at that structure, its Hartree–Fock orbitals and its dipole in small fields, in PySCF (11 atoms): 897 s on 8 vCPUs (AMD EPYC).", "CCSD(T) in a quadruple-zeta basis, in PySCF, 6 runs (11 atoms): 226 to 3,749 s each on 16 vCPUs (AMD EPYC, Intel Xeon).", "search over the ions' shapes, conformers and spins, with the learned potential OrbMol-v2, 2 runs (10 to 11 atoms): 28 to 40 s each on 4 vCPUs (AMD EPYC).", "ωB97X-D3(BJ) relaxations of a cation, with its vibrations, and its single points in four functionals and with spin–orbit coupling, in PySCF (11 atoms): 798 s on 8 vCPUs (AMD EPYC).", "ωB97X-D3(BJ) relaxations of an anion, with its vibrations, and its single points in four functionals and with spin–orbit coupling, in PySCF (11 atoms): 1,012 s on 8 vCPUs (AMD EPYC).", "ωB97X-D3(BJ) relaxations of a neutral species, with its vibrations, and its single points in four functionals and with spin–orbit coupling, and its ions at that structure, its Hartree–Fock orbitals and its dipole in small fields, in PySCF, 2 runs (1 to 10 atoms): 47 to 519 s each on 4 vCPUs (AMD EPYC).", "CCSD(T) in a quadruple-zeta basis, in PySCF, 3 runs (1 atoms): 10 to 39 s each on 4 vCPUs (AMD EPYC).", "ωB97X-D3(BJ) relaxations of a cation, with its vibrations, and its single points in four functionals and with spin–orbit coupling, in PySCF, 2 runs (1 to 10 atoms): 18 to 537 s each on 4 vCPUs (AMD EPYC).", "ωB97X-D3(BJ) relaxations of an anion, with its vibrations, and its single points in four functionals and with spin–orbit coupling, in PySCF, 2 runs (1 to 10 atoms): 31 to 441 s each on 4 vCPUs (AMD EPYC).", "CCSD(T) in a quadruple-zeta basis, in PySCF, 3 runs (10 atoms): 145 to 487 s each on 8 vCPUs (AMD EPYC, Intel Xeon)."]}